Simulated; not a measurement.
{"material": "anatase TiO₂ with 4 Al for Ti and 2 O vacancies in 12 formula units, with its cations in a quasi-random order, stress-free", "wanted": "its permittivity, soft modes and gap, as a capacitor's dielectric", "series": ["anatase TiO₂ with n times 2 Al for Ti and 1 O vacancy, with its cations in a quasi-random order, stress-free: the share changes"], "method": "Plane-wave PAW DFT in VASP 6.6.1 (a patched build, r10), at 0 K and without spin, in a neutral periodic cell, Ti₈Al₄O₂₂. It has a cutoff of 600 eV, mostly the GW potentials, a correction for Pulay stress, and 16 k-points, moved a quarter of a step off Γ. Its cations' order is the one in that cell whose pair correlations are nearest to a random alloy's. The learned potential PET-MAD relaxed all 276 distinct arrangements of its vacancies. It then searched for distortions from 222 shaken starts, and PBEsol relaxed its lowest 4 minima and went on from the lowest. The arrangements had two searches, of which the second and longer favoured symmetric ones, and replaced the first only if PBEsol put it 3 meV per formula unit lower. As the cell repeats, its added Al atoms form endless sheets of sites under 4 Å apart. Each functional relaxed the atoms and the lattice itself, and went on downhill wherever a vibration at Γ was unstable, alone or with a strain, whose stiffness was taken from the learned potential. So only distortions with this cell's period were tried. Force constants are by central differences: along all 99 directions in PBEsol, and along the soft and polar ones (23 in r²SCAN+rVV10 and 21 in the LDA) in the others, with PBEsol's between the rest. Optical permittivities and Born charges are by perturbation theory, which VASP doesn't have for meta-GGAs. So each permittivity that is labelled r²SCAN+rVV10 has that functional's structure and forces, but PBEsol's optical part and Born charges on that structure. For fields of 1 MV/cm, the atoms are relaxed at fixed strain under the field's forces on their zero-field Born charges, with the symmetry that the field leaves. Gaps are on a finer mesh through Γ. A hybrid's is for the r²SCAN+rVV10 structure, as PBEsol's gap there plus the hybrid's change from it on a coarse mesh. The dielectric-dependent hybrid is PBE0 with its share of exact exchange set to 1 over PBEsol's mean optical permittivity there.", "definitions": "Permittivities are relative and at fixed strain, for one domain with classical ions at 0 K, and have no part from moving walls, hopping defects or carriers. a, b and c are the conventional axes of the ideal anatase structure, as this cell deforms them. Where it shears them, values along a, b and c are along the three perpendicular directions that lie nearest to them. A mean is a third of the trace. A numerical range is for every force constant being 0.1 eV/Å² stiffer or softer, and a permittivity is given as over a value where a direction that carries a dipole is too flat to resolve. The permittivity between two fields is the change in electric displacement over the change in field, each applied to the relaxed cell. An axis's soft mode is the lowest transverse vibration that gives at least a tenth of the ions' permittivity along it, or else the one that gives most. Where several give about a tenth, a slight change in the forces can change which that is. A negative frequency is an imaginary one. A polar distortion is one that allows a polarisation which the ions on their ideal sites wouldn't, and may be only a dopant's off-centring. Shifts are from the nearest ideal sites, less the anions' mean shift. Their polarisation has no part from the electrons, and includes that of the atoms that move around a dopant or vacancy, which isn't ferroelectricity. Space groups hold within 0.012 Å, and coordinations are Hoppe's effective ones. A cell's framework is the bonds of the cations on Ti's sites, up to 1.3 times each one's mean length. The cell counts as its phase while it keeps most of the ideal framework's bonds, gains few others, and keeps roughly its shape, so it may be tilted, distorted, or rebuilt around a dopant.", "known_errors": ["Against measurements, where the first method is judged by marks that were set beforehand. In these checks alone, a cell with any polar distortion counts as having a 1/ε of 0, since none of the measured crystals is ferroelectric.", "1/ε of rutile, anatase, SnO₂ and GeO₂ at room temperature, in r²SCAN+rVV10, PBEsol and the LDA: 7 values are off by a mean 27%, 31% and 21%, or with signs −23%, −31% and −19% (mark 20%). That misses.", "1/ε of rutile, titanates and BaZrO₃ under 50 K, in r²SCAN+rVV10, PBEsol and the LDA: 6 values are off by a mean 32%, 49% and 31%, or with signs −27%, −49% and −2.7% (mark 20%). That misses.", "1/ε between undoped oxides or their axes, in r²SCAN+rVV10, PBEsol and the LDA: 20 changes are off by 23%, 24% and 26% of their mean size (mark 50%); the sign is right in 20, 20 and 20 of 20 (mark 80%). That passes. Scored again afterwards, with each polar cell's own permittivity: 20 changes are off by 24%, 26% and 26% of their mean size; the sign is right in 20, 19 and 20 of 20.", "1/ε with doping or alloying, in rutile, perovskites and MgO, where Al in rutile has only a sign, in r²SCAN+rVV10, PBEsol and the LDA: 7 changes are off by 132%, 122% and 136% of their mean size (mark 50%); the sign is right in 8, 5 and 7 of 10 (mark 80%). That misses. Scored again afterwards, with each polar cell's own permittivity: 7 changes are off by 62%, 72% and 63% of their mean size; the sign is right in 8, 6 and 7 of 10.", "SrTiO₃'s permittivity between ±1 MV/cm at room temperature, from a fit that is probably extrapolated, and which of two directions in rutile a field lowers more, in r²SCAN+rVV10, PBEsol and the LDA: 1 value is off by 39%, 54% and 17%, or with signs 39%, 54% and 17% (mark 30%); the sign is right in 1, 1 and 1 of 1 (mark 100%). That misses.", "Undoped oxides' soft modes at room temperature, in r²SCAN+rVV10, PBEsol and the LDA: 11 values are off by a mean 17%, 27% and 15%, or with signs −14%, −27% and −9% (mark 15%). That misses.", "Undoped oxides' lattice constants at room temperature, in r²SCAN+rVV10, PBEsol and the LDA: 12 values are off by a mean 0.2%, 0.3% and 1.2%, or with signs −0.2%, −0.3% and −1.2% (mark 0.5%). That passes.", "Undoped oxides' optical permittivity, which for the first method is PBEsol's on its structure, in r²SCAN+rVV10, PBEsol and the LDA: 7 values are off by a mean 15%, 16% and 15%, or with signs 15%, 16% and 15% (mark 10%). That misses.", "Undoped oxides' gaps, mostly optical ones, in HSE06, the dielectric-dependent hybrid, r²SCAN+rVV10, PBEsol and the LDA: 18 values are off by a mean 8%, 6%, 29%, 42% and 40%, or with signs −2.6%, 3.0%, −29%, −42% and −40% (mark 10%); 11 changes are off by 38%, 20%, 38%, 48% and 43% of their mean size (mark 50%); the sign is right in 10, 11, 10, 9 and 10 of 11 (mark 80%). That passes.", "A ferroelectric cell's permittivity is that of one frozen domain. So a dopant or strain that makes it more polar can lower it here, and yet raise it at room temperature, by bringing the Curie point nearer. No such permittivity has a check against measurements.", "A finer k-mesh moved a soft mode's force constant by up to 0.1 eV/Å² in rutile, anatase and SrTiO₃, which is about 3% of a permittivity of 100, and 30% of one of 1,000. Equivalent axes can differ by as much. Four cases were repeated whole on finer meshes, which moved their gaps by under 1%.", "In the first 63 repeats in Quantum ESPRESSO, with other potentials, PBEsol's 1/ε differed by a median 3%. Soft crystals differed more: KTaO₃'s permittivity was about 330 here and 2,500 there, and BaO's 109 and 75.", "A doped cell is one arrangement, and not an average over them. So the arrangement, and the cell's shape, can decide the sign of a change, and of a trend with the share.", "The learned potential slightly favours polar forms. Of the first 135 cells that were searched again from another seed, two ended lower, by 1 and 4 meV per formula unit. "], "static_permittivity_along_a_b_c": {"r²SCAN+rVV10": [14.8, 14.8, 15.2], "PBEsol": [16.7, 15.8, 15.5], "LDA": [14.6, 14.6, 14.9]}, "mean_static_permittivity": {"r²SCAN+rVV10": 14.9, "PBEsol": 16.0, "LDA": 14.7}, "principal_static_permittivities": {"r²SCAN+rVV10": [12.8, 14.5, 17.6], "PBEsol": [13.7, 15.5, 18.8], "LDA": [12.4, 14.2, 17.5]}, "optical_permittivity_along_a_b_c": {"PBEsol on the r²SCAN+rVV10 structure": [4.52, 4.84, 4.82], "PBEsol": [4.48, 4.83, 4.79], "LDA": [4.55, 4.85, 4.84]}, "along a (the most polarisable axis in PBEsol)": {"static_permittivity's_numerical_range": {"r²SCAN+rVV10": [14.7, 14.9], "PBEsol": [16.5, 16.8], "LDA": [14.5, 14.8]}, "permittivity_between_fields_of_±1_MV_per_cm": {"r²SCAN+rVV10": 14.8, "PBEsol": 16.6, "LDA": 14.6}, "energy_stored_in_each_field_J_per_cm3": {"r²SCAN+rVV10": [0.62, 0.61], "PBEsol": [0.7, 0.68], "LDA": [0.6, 0.6]}}, "soft_mode_along_a_b_c_per_cm": {"r²SCAN+rVV10": [381, 639, 423], "PBEsol": [315, 618, 315], "LDA": [327, 643, 424]}, "its_share_of_the_ions'_permittivity": {"r²SCAN+rVV10": [0.16, 0.11, 0.12], "PBEsol": [0.15, 0.09, 0.09], "LDA": [0.1, 0.12, 0.14]}, "the_cell's_lowest_and_highest_optical_vibration_per_cm": {"PBEsol": [100, 988]}, "gap_eV": {"r²SCAN+rVV10": 3.46, "PBEsol": 3.04, "LDA": 3.02, "HSE06": 4.76, "dielectric-dependent hybrid": 5.12}, "dielectric-dependent_hybrid's_share_of_exact_exchange": 0.211, "space_group": {"r²SCAN+rVV10": "P1, whose arrangement is itself polar", "PBEsol": "P1, whose arrangement is itself polar", "LDA": "P1, whose arrangement is itself polar"}, "a_b_c_A": {"r²SCAN+rVV10": [3.796, 3.476, 10.014], "PBEsol": [3.824, 3.499, 9.967], "LDA": [3.766, 3.459, 9.936]}, "angles_deg": {"r²SCAN+rVV10": [89.8, 82.7, 89.6], "PBEsol": [89.8, 83.5, 89.6], "LDA": [89.7, 82.7, 89.4]}, "volume_per_formula_unit_A3": {"r²SCAN+rVV10": 32.76, "PBEsol": 33.12, "LDA": 32.09}, "what_explains_them_in_r²SCAN+rVV10": {"by_element": {"Ti": {"mean_bond_A": 1.905, "shortest_bond_A": 1.712, "coordination": 5.1, "largest_shift_A": 0.39, "mean_PBEsol_born_charge_along_a_b_c_e": [4.6, 5.02, 4.78]}, "Al": {"mean_bond_A": 1.832, "shortest_bond_A": 1.759, "coordination": 4.8, "largest_shift_A": 0.41, "mean_PBEsol_born_charge_along_a_b_c_e": [2.73, 3.53, 3.58]}, "O": {"largest_shift_A": 1.18, "mean_PBEsol_born_charge_along_a_b_c_e": [-2.17, -2.47, -2.39]}}, "framework's_bonds": {"ideal": 66, "lost": 2, "new": 0}, "cations_on_the_sites_beside_each_anion_vacancy": ["Al Al Ti", "Al Al Ti"], "valence_edge": {"over_the_mean_potential_at_the_oxygen_cores_eV": 122.15, "elements'_shares": {"O": 0.94, "Ti": 0.06}}, "conduction_edge": {"over_the_mean_potential_at_the_oxygen_cores_eV": 125.61, "elements'_shares": {"Ti": 0.91, "O": 0.09}}}, "changes": {"from": "anatase TiO₂, stress-free", "1000 over the mean static permittivity": {"r²SCAN+rVV10": 45.9, "PBEsol": 43.2, "LDA": 45.6, "methods_agree_on_the_sign": "yes"}, "the permittivity between fields of ±1 MV/cm along the most polarisable axis": {"r²SCAN+rVV10": -42.5, "PBEsol": -46.0, "LDA": -38.5, "methods_agree_on_the_sign": "yes"}, "the gap, in eV": {"r²SCAN+rVV10": 0.91, "PBEsol": 0.9, "LDA": 0.91, "HSE06": 1.07, "dielectric-dependent hybrid": 1.62, "methods_agree_on_the_sign": "yes"}}, "second_code": {"method": "PBEsol in Quantum ESPRESSO 7.5, with PseudoDojo's norm-conserving potentials at 100 Ry, on VASP's PBEsol structure and k-points. It has its own optical permittivity, Born charges and forces, with the ions free only along VASP's responses to fields. A negative inverse means that this structure is unstable there.", "1000_over_each_principal_static_permittivity": {"VASP": [53.3, 64.4, 72.8], "Quantum ESPRESSO": [53.8, 65.4, 73.7]}, "mean_optical_permittivity": {"VASP": 4.7, "Quantum ESPRESSO": 4.65}, "its_pressure_less_VASP's_GPa": -0.5}, "r²SCAN+rVV10_structure": {"cell_A": [[7.575, 0.026, 0.498], [2.225, 5.226, 5.13], [2.187, -5.2, 5.114]], "fractional_positions": {"Ti": "0.0349 0.3457 0.6704; 0.9641 0.0178 0.0079; 0.9869 0.6644 0.3411; 0.5172 0.0039 0.0052; 0.4830 0.6772 0.3376; 0.3993 0.4208 0.0991; 0.9222 0.0716 0.4229; 0.8953 0.4365 0.0882", "Al": "0.4562 0.3548 0.6946; 0.3687 0.0836 0.4131; 0.4311 0.7395 0.7292; 0.8535 0.7437 0.7508", "O": "0.1004 0.1609 0.4803; 0.1158 0.4627 0.1584; 0.4501 0.5204 0.8665; 0.3091 0.2715 0.5949; 0.4104 0.2148 0.9052; 0.4924 0.1850 0.2076; 0.4604 0.8765 0.5187; 0.2672 0.6110 0.2948; 0.1973 0.8850 0.8764; 0.4329 0.5688 0.5642; 0.6172 0.4860 0.1345; 0.3865 0.9086 0.2205; 0.9875 0.5473 0.8561; 0.6982 0.2136 0.5647; 0.9144 0.2456 0.8769; 0.9589 0.1988 0.1849; 0.9655 0.8458 0.5479; 0.7676 0.6336 0.2725; 0.7972 0.9279 0.9299; 0.8926 0.5519 0.5708; 0.5895 0.8092 0.8223; 0.9188 0.8982 0.2414"}}, "run_times": ["a search with the learned potential PET-MAD (34 atoms): 505 s on 16 vCPUs (AMD EPYC).", "a search with the learned potential PET-MAD (34 atoms): 399 s on 32 vCPUs (AMD EPYC).", "PBEsol permittivity and Born charges by perturbation theory in Quantum ESPRESSO (34 atoms): 5,352 s on 32 vCPUs (Intel Xeon).", "PBEsol forces on displaced atoms in Quantum ESPRESSO, 3 runs (34 atoms): 673 to 791 s each on 32 vCPUs (AMD EPYC, Intel Xeon)."]}